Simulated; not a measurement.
{"material": "amorphous Ge₄₁Se₅₉", "family": "infrared chalcogenide glasses", "design": {"base": "Se", "second": "Ge", "second_percent": 41, "third": null, "third_percent": 0, "fourth": null, "fourth_percent": 0}, "nominal_atomic_percent": {"Ge": 41.0, "Se": 59.0}, "method": "One cell of this glass, which learned potentials quenched from the melt and DFT then relaxed. One cell's values scatter about the glass's. The melts were cooled under a load, which was chosen to bring six trial glasses near their measured densities. So fast a quench leaves more disorder than a real glass has, and the composition may really crystallise or unmix. VASP then calculated the cells in r²SCAN+rVV10 at one k-point, without spin. A cell counts as relaxed if no force is over 0.15 eV/Å. A learned potential proposes how the ions follow a strain or a field, and directions in which it slides are pinned. That can leave one cell's modulus a fifth too high. The moduli are Voigt's averages, an upper bound. Neighbours are counted within 0.4 Å of the sum of their covalent radii but not across four-membered rings, and their means are over the atoms. The mean bond length averages each kind of bond's median. The formation energy is from the elements' crystals and molecules, whose runs had their own cutoff and k-meshes, with no correction. The electrons' responses are plain r²SCAN's. The spectrum is of independent electrons on a finer mesh, with the empty bands raised by HSE06's shift. Tauc's line is fitted where α is 100,000 to 400,000 per cm. The index is at 1550 nm, from that spectrum alone. The index leaves out the defects' absorption, below the Tauc gap or under 0.25 eV in r²SCAN. A nearly gapless cell's index can be a fifth from the others'.", "check_against_measurements": {"summary": "Against measurements on chalcogenide films and glasses, this method's mean error, and its root-mean-square error in a change, were: density 3% low and 4% (32 cases, and 1 with no value); Young's modulus 14% low and 20% (32 cases); index 7% high and 11% (18 cases); dielectric constant κ 4% high and 24% (8 cases, and 2 with no value); Tauc gap 22% low and 29% (27 cases). Over amorphous materials of all sorts, they were 1% high and 2% for 50 bond lengths, and 1% high and 13% for 53 coordination numbers. Between like materials the Tauc gap did no better than predicting no change. There were too few cases to judge dielectric constant κ. No formation energy or thermal conductivity was compared.", "properties": {"density": {"bar": "met", "least_change_taken_as_resolved": "10%"}, "Young's modulus": {"bar": "missed, with an error in a change of 20%, against a bar of 13% and 44% for predicting no change", "least_change_taken_as_resolved": "22%"}, "refractive index": {"bar": "missed, with an error in a change of 11%, against a bar of 3.5% and 22% for predicting no change", "least_change_taken_as_resolved": "13%"}, "mean bond length": {"bar": "missed, with an error in a change of 2.7% among films, against a bar of 2% and 22% for predicting no change", "least_change_taken_as_resolved": "4%"}, "mean coordination number": {"bar": "missed, with an error in a change of 13% (15% among films), against a bar of 10% and 69% for predicting no change", "least_change_taken_as_resolved": "17%"}}, "failed": {"Tauc gap, between like materials": "an error in a change of 29%, against a bar of 9% and 24% for predicting no change"}}, "atoms_in_the_cell": {"Ge": 41, "Se": 59}, "density_g_per_cm3": 4.43, "youngs_modulus_gpa": 20.277, "mean_coordination": 2.8, "mean_bond_length_angstrom": 2.41, "formation_energy_ev_per_atom": -0.173, "bulk_modulus_gpa": 15.731, "shear_modulus_gpa": 7.889, "failures": [], "structure_from_the_learned_potential": {"cubic_cell_side_angstrom": 14.003, "positions_angstrom": {"Ge": [[7.831, 4.542, 8.506], [11.382, 2.632, 12.577], [12.072, 11.245, 7.415], [0.798, 12.505, 9.153], [10.766, 6.234, 12.818], [6.011, 7.777, 4.269], [1.364, 2.025, 9.58], [8.188, 1.254, 9.702], [8.871, 2.979, 5.316], [3.103, 9.763, 3.014], [0.187, 4.349, 7.073], [12.318, 0.921, 7.612], [4.026, 0.754, 9.627], [3.008, 4.452, 4.618], [5.404, 12.01, 9.585], [13.786, 9.215, 9.451], [6.55, 4.076, 5.07], [4.573, 10.359, 6.15], [12.644, 8.749, 0.558], [6.583, 5.465, 11.734], [3.658, 13.754, 2.433], [10.239, 6.668, 2.151], [9.172, 13.465, 12.673], [4.401, 2.109, 2.826], [3.524, 5.798, 12.527], [13.606, 8.799, 2.959], [10.731, 0.857, 1.448], [10.642, 2.21, 3.535], [7.848, 0.711, 2.561], [13.538, 4.874, 4.201], [13.565, 7.743, 6.727], [9.862, 13.484, 5.653], [0.556, 12.105, 1.686], [7.361, 8.065, 8.44], [1.177, 7.898, 13.234], [4.318, 8.631, 10.973], [5.68, 13.244, 13.938], [8.386, 10.184, 5.925], [6.963, 10.922, 11.202], [13.104, 0.599, 0.612], [8.965, 8.843, 13.557]], "Se": [[9.281, 2.753, 7.851], [2.901, 11.339, 4.803], [4.519, 8.012, 6.065], [2.533, 0.93, 7.798], [1.246, 5.461, 12.653], [8.287, 8.039, 4.91], [1.444, 6.338, 6.745], [1.807, 7.84, 3.349], [5.389, 9.25, 2.517], [3.747, 12.885, 11.032], [6.118, 12.89, 2.277], [12.341, 6.22, 0.628], [10.824, 0.62, 11.374], [13.63, 2.496, 13.284], [3.866, 10.675, 8.375], [6.05, 0.087, 8.438], [13.784, 13.042, 6.887], [12.041, 4.658, 6.216], [2.502, 10.911, 1.012], [4.376, 6.179, 10.299], [6.492, 11.554, 5.545], [7.812, 0.736, 5.234], [3.669, 0.392, 0.029], [7.12, 0.661, 12.679], [10.27, 13.313, 7.979], [6.064, 5.232, 7.112], [1.018, 2.935, 5.342], [0.744, 0.395, 2.354], [6.068, 5.633, 3.29], [8.712, 6.244, 0.039], [9.01, 9.963, 8.156], [3.262, 2.565, 10.929], [12.308, 3.537, 2.596], [5.838, 10.956, 13.286], [12.207, 7.992, 4.798], [2.78, 3.73, 2.262], [5.144, 4.405, 13.447], [6.593, 2.74, 2.083], [13.858, 0.43, 10.386], [12.577, 11.218, 9.935], [4.682, 2.537, 5.257], [10.845, 8.36, 11.904], [3.766, 7.997, 13.449], [11.823, 0.616, 4.933], [9.11, 6.397, 9.032], [7.055, 8.577, 10.997], [9.225, 11.582, 11.234], [13.461, 12.447, 13.622], [9.734, 2.665, 0.228], [10.358, 9.133, 1.707], [9.939, 11.402, 4.57], [0.146, 4.014, 9.39], [11.032, 4.522, 11.192], [1.494, 9.114, 11.05], [6.769, 3.32, 10.261], [13.507, 11.139, 3.534], [0.704, 9.77, 7.286], [9.827, 12.716, 0.783], [12.361, 7.444, 8.772]]}}, "structure_relaxed_by_dft": {"cubic_cell_side_angstrom": 14.199, "positions_angstrom": {"Ge": [[7.984, 4.64, 8.838], [11.45, 2.806, 12.674], [12.439, 11.079, 7.33], [0.732, 12.612, 9.109], [10.924, 6.445, 13.041], [6.13, 7.874, 4.389], [1.209, 2.012, 9.637], [8.75, 1.262, 9.487], [9.205, 3.092, 5.46], [3.211, 9.924, 3.101], [0.184, 4.413, 7.068], [12.632, 0.881, 7.649], [3.845, 0.62, 9.829], [3.208, 4.47, 4.849], [5.21, 12.089, 9.829], [13.881, 9.204, 9.586], [6.822, 4.166, 5.319], [4.604, 10.427, 6.32], [12.855, 8.913, 0.562], [6.7, 5.434, 11.929], [3.731, 14.055, 2.585], [10.48, 6.764, 2.231], [9.075, 13.812, 12.674], [4.615, 2.177, 2.933], [3.639, 5.797, 12.75], [13.916, 8.933, 2.91], [10.998, 0.786, 1.29], [10.694, 2.18, 3.381], [8.044, 0.719, 2.812], [13.864, 4.777, 4.062], [13.716, 7.746, 6.712], [10.008, 13.769, 5.828], [0.686, 12.328, 1.612], [7.336, 8.218, 8.688], [1.175, 7.858, 13.361], [4.393, 8.708, 11.224], [5.755, 13.545, 0.054], [8.413, 10.379, 6.122], [6.885, 11.171, 11.405], [13.304, 0.556, 0.364], [9.172, 9.053, 13.892]], "Se": [[9.73, 3.153, 8.106], [2.931, 11.408, 4.971], [4.596, 8.068, 6.158], [2.452, 0.929, 7.912], [1.364, 5.402, 12.899], [8.385, 8.247, 5.058], [1.46, 6.416, 6.795], [1.911, 7.975, 3.327], [5.494, 9.351, 2.627], [3.51, 12.955, 11.255], [6.164, 13.163, 2.406], [12.545, 6.362, 0.627], [10.682, 0.876, 11.318], [13.737, 2.447, 13.147], [3.864, 10.58, 8.564], [5.838, 14.111, 8.713], [13.903, 13.087, 6.81], [12.305, 4.808, 6.089], [2.699, 11.135, 1.095], [4.51, 6.257, 10.529], [6.488, 11.717, 5.766], [7.991, 0.861, 5.526], [3.683, 0.396, 0.139], [7.037, 0.798, 12.876], [10.5, 13.687, 8.164], [6.242, 5.288, 7.363], [1.129, 2.956, 5.445], [0.669, 0.458, 2.202], [6.304, 5.702, 3.486], [8.894, 6.434, 0.108], [9.028, 10.093, 8.355], [3.045, 2.467, 11.102], [12.593, 3.414, 2.549], [6.01, 11.251, 13.602], [12.45, 8.182, 4.743], [3.023, 3.887, 2.461], [5.201, 4.335, 13.627], [6.857, 2.74, 2.195], [13.799, 0.366, 10.238], [12.724, 11.282, 9.914], [4.922, 2.58, 5.385], [10.944, 8.57, 12.093], [3.755, 8.014, 13.687], [11.886, 0.586, 4.839], [9.069, 6.61, 9.448], [7.07, 8.815, 11.276], [9.062, 12.036, 11.089], [13.821, 12.562, 13.691], [9.911, 2.706, 0.209], [10.609, 9.253, 1.838], [9.973, 11.636, 4.809], [14.194, 4.006, 9.385], [11.186, 4.766, 11.371], [1.469, 8.999, 11.072], [7.034, 3.322, 10.56], [13.767, 11.304, 3.408], [0.629, 9.808, 7.4], [9.909, 12.955, 0.477], [12.404, 7.527, 8.706]]}}, "run_times": ["melt and quench on a learned NEP in LAMMPS, and an anneal on PET-MAD-S 1.6, 6 runs (100 atoms): 1,104 to 1,152 s each on 4 vCPUs (AMD EPYC).", "r²SCAN+rVV10 relaxation in VASP, 6 runs (100 atoms): 402 to 2,076 s each on 16 vCPUs (AMD EPYC, Intel Xeon).", "r²SCAN response to a field in VASP, 4 runs (100 atoms): 1,313 to 1,705 s each on 16 vCPUs (AMD EPYC).", "r²SCAN+rVV10 force constants in VASP, 4 runs (100 atoms): 468 to 787 s each on 16 vCPUs (AMD EPYC).", "r²SCAN+rVV10 elastic constants in VASP, 6 runs (100 atoms): 638 to 1,880 s each on 16 vCPUs (AMD EPYC, Intel Xeon).", "HSE06 levels in VASP, 4 runs (100 atoms): 142 to 211 s each on 16 vCPUs (AMD EPYC).", "r²SCAN optical spectrum in VASP, 4 runs (100 atoms): 346 to 645 s each on 16 vCPUs (AMD EPYC, Intel Xeon)."]}